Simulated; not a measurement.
{"formula": "Hf4GeC2P", "space_group": "P-6m2", "property": "relaxed structure and formation energy", "method": {"name": "r²SCAN", "program": "dft", "known_error": "On alloys and other crystals with few anions or none in our tests, it missed measured formation enthalpies by 0.05 eV per atom and volumes by 1.5% on average. Its competing phases and elements may have used any of our builds. Put on one zero, their energies agreed within 0.13 meV per atom in nine of ten, but about one magnetic run in fifty ended in another state."}, "notes": ["A learned potential took the relaxation's first steps, and DFT finished it. No distortion of lower symmetry was looked for, except any that an order of spins or orbitals brings, so the crystal may be unstable against one.", "The values with spin–orbit coupling rest on a further run, with no atom moved. All the others leave it out.", "The hull is built from a list of measured and predicted phases of these elements, in the same method. Most of those were relaxed by a learned potential and then loosely by DFT, which in a few left the potential's cell as it was.", "In our tests the cohesive energies of 22 transition metals missed by 0.4 eV per atom on average, and a compound carries its elements' errors in proportion.", "The states at the Fermi level are averaged over about 0.1 eV.", "A label such as Hf1 counts that element's sites, in the structure's order.", "Our list of phases has no other structure of this formula, so none was compared."], "structure": {"cell": {"a": 3.362, "c": 12.678}, "sites": [["Hf", "2g", 0, 0, 0.3615], ["Hf", "2h", "1/3", "2/3", 0.1646], ["Ge", "1a", 0, 0, 0], ["C", "2i", "2/3", "1/3", 0.2609], ["P", "1d", "1/3", "2/3", 0.5]], "relaxed_in": "r²SCAN", "before_relaxation": {"source": "a calculated one from the Open Quantum Materials Database", "space_group": "P-6m2", "cell": {"a": 3.359, "c": 12.783}, "sites": [["Hf", "2g", 0, 0, 0.3612], ["Hf", "2h", "1/3", "2/3", 0.1657], ["Ge", "1a", 0, 0, 0], ["C", "2i", "2/3", "1/3", 0.2611], ["P", "1d", "1/3", "2/3", 0.5]]}}, "values": {"formation_energy_eV_per_atom": -1.061, "energy_above_hull_meV_per_atom": 37, "cohesive_energy_eV_per_atom": 7.05, "band_gap_eV": 0.0, "states_at_fermi_level_per_eV_per_atom": 0.29, "unenhanced_sommerfeld_coefficient_mJ_per_K2_per_mol_of_atoms": 0.68, "density_g_per_cm3": 11.26, "volume_Å3_per_atom": 15.51, "magnetic_order": "none", "formation_energy_with_spin_orbit_eV_per_atom": -1.061, "band_gap_with_spin_orbit_eV": 0.0, "states_at_fermi_level_with_spin_orbit_per_eV_per_atom": 0.29, "dimensions_of_bonding": 3, "is_polar": false, "nearest_neighbours_Å": {"Hf–C": 2.29, "Hf–P": 2.62, "Hf–Ge": 2.85}, "neighbours": {"Hf1": "3 C at 2.32 Å, 3 P at 2.62 Å and 10 Hf (3 at 3.16, 6 at 3.36 and 1 at 3.51 Å) [HfC₃P₃ octahedron, angles 80 to 93°]", "Hf2": "3 C at 2.29 Å, 3 Ge at 2.85 Å and 9 Hf (3 at 3.16 and 6 at 3.36 Å)", "Ge": "6 Hf at 2.85 Å [distorted trigonal prism]", "C": "6 Hf (3 at 2.29 and 3 at 2.32 Å)", "P": "6 Hf at 2.62 Å"}, "shortest_distances_of_other_pairs_Å": {"Ge–Ge": 3.36}, "lowest_mixture_of_other_formulas": [{"formula": "Hf3GeC2", "space_group": "P6_3/mmc", "share_of_atoms": 0.75, "formation_energy_eV_per_atom": -0.984, "structure_is_by_analogy": true}, {"formula": "HfP", "space_group": "P6_3/mmc", "share_of_atoms": 0.25, "formation_energy_eV_per_atom": -1.437, "structure_is_from": "the Materials Project"}], "energy_above_that_mixture_meV_per_atom": 37}, "notes_on_the_results": {"notes": ["Through its 3 C and 3 P, Hf1 shares a face with 1 Hf, edges with 9 Hf, and corners with 9 Hf (Hf–C/P–Hf 136 to 179°). Through its 3 C, Hf2 shares edges with 3 Hf, and corners with 9 Hf (Hf–C–Hf 94 to 179°). That count leaves out Ge.", "The formation energy is relative to hcp Hf, diamond Ge, graphite and black P (measured enthalpies usually start from red P or else from white P, which lies higher).", "No lower state came from starting with parallel spins."]}, "run_times": {"relaxation_and_ground_state": ["The learned potential PET-MAD, first guess at the structure, which DFT may not use (8 atoms): 13 s on 4 vCPUs (AMD EPYC).", "r²SCAN single point, 5 runs (8 atoms): from 10 s (363 k-points, light settings) to 25 s (900 k-points) on 4 vCPUs (AMD EPYC), summing to 83 s.", "r²SCAN relaxation (8 atoms, 363 k-points, 6 steps): 21 s on 4 vCPUs (AMD EPYC).", "r²SCAN relaxation (8 atoms, 900 k-points, 4 steps): 13 s on 16 vCPUs (AMD EPYC).", "r²SCAN single point with band energies (8 atoms, 432 k-points, bands at 180 k-points): 41 s on 4 vCPUs (AMD EPYC).", "r²SCAN single point with density of states (8 atoms, 243 k-points, 1,944-point k-mesh for the density of states): 26 s on 4 vCPUs (AMD EPYC).", "r²SCAN+SOC single point with density of states (8 atoms, 243 k-points, 1,944-point k-mesh for the density of states): 23 s on 16 vCPUs (AMD EPYC).", "Together these used 22 vCPU-minutes."]}}